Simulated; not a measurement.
{"formula": "BiS2", "space_group": "C2/m", "property": "large polarons", "method": {"name": "r²SCAN+rVV10, by Fröhlich's model and Feynman's solution of it, from the band masses, the Born charges and the vibrations at Γ, with the response to a field in r²SCAN", "program": "dft", "known_error": "In our tests on six simple semiconductors and halides, the electrons' coupling lay within 20% of the value that follows from measurements in five (listed by Devreese, arXiv:cond-mat/0004497) and was half of it in CuCl (whose measured phonon we took from memory), and holes, edges of d or f bands and compounds of Pb, Bi or Po weren't tested."}, "notes": ["Spin–orbit coupling is left out. Where the edge is made of the p, d or f levels of Bi, it can change a mass severalfold, and the other values change with the mass.", "Masses are in electron masses, at the polar phonons' energy from each band edge, and α is the Fröhlich coupling. The model leaves out short-range forces, which can trap a carrier whatever its α.", "Here k is in the reciprocal vectors of the cell that is given.", "The remaining notes are on the crystal's structure and ground state.", "Without spin–orbit coupling, the gap in r²SCAN+rVV10 of a compound of Pb, Bi or Po can be far wider than the real one, as it is in PbTe and Bi₂Te₃.", "With spin–orbit coupling a gap in r²SCAN+rVV10 is usually too narrow, so it needn't be nearer the real one than the gap without."], "caution": "Some of these results are doubtful; see the notes after them.", "structure": {"cell": {"a": 15.835, "b": 4.021, "c": 11.404, "beta": 127.47}, "sites": [["Bi", "4i", 0.1053, 0, 0.3844], ["Bi", "4i", 0.203, 0, 0.1047], ["S", "4i", 0.1565, 0, 0.841], ["S", "4i", 0.2866, 0, 0.6509], ["S", "4i", 0.4229, 0, 0.4653], ["S", "4i", 0.4642, 0, 0.052]], "relaxed_in": "r²SCAN+rVV10", "starting_structure": "a calculated one from the Materials Project"}, "values": {"electron_frohlich_coupling": 0.996, "electron_polaron_binding_meV": 25, "electron_polaron_mass_m_e": 0.54, "hole_frohlich_coupling": 0.931, "hole_polaron_binding_meV": 23, "hole_polaron_mass_m_e": 0.41, "mean_longitudinal_polar_phonon_meV": 24}, "ground_state": {"method": "r²SCAN+rVV10", "program": "dft", "energy_above_hull_meV_per_atom": 11, "magnetic_order": "none"}, "notes_on_the_results": {"notes": ["ε∞ is 11.97 and ε₀ is 52.9, and 1/ε∞ − 1/ε₀, as a mean over directions, is 0.0608. The longitudinal polar modes that screen most lie between 13 and 35 meV.", "Electrons, at a point near k = (0.62, 0, −0.69): the conductivity mass is 0.44, and α uses ⟨√m⟩² = 0.47. Summed over the polar modes, α is 1.00, and with a mean phonon of 24 meV the length √(ħ/2mω) is 18.2 Å. The polaron is bound by 24.6 meV, and its mass is 0.54. With the band's anisotropy, the coupling is taken to add to the polaron's mass as α = 1.10 would in a round band. By direction and band, the masses run from about 0.31 to 1.0 or more, so one mass stands for them only roughly.", "Holes, at a point near k = (1.01, 0.28, −0.47): the conductivity mass is 0.33, and α uses ⟨√m⟩² = 0.40. Summed over the polar modes, α is 0.93, and with a mean phonon of 24 meV the length √(ħ/2mω) is 19.8 Å. The polaron is bound by 22.8 meV, and its mass is 0.41. With the band's anisotropy, the coupling is taken to add to the polaron's mass as α = 1.16 would in a round band. By direction and band, the masses run from about 0.22 to 2.2 or more, so one mass stands for them only roughly. Another valley, 0.06 eV further from the gap, is left out.", "With so narrow a calculated gap, ε∞ and a light band's mass can be far off, and the polarons' values with them."]}, "run_times": {"this_property": ["r²SCAN+rVV10 finite-difference Γ-point phonons with their ground state (12 atoms, 60 k-points): 8.5 min on 16 vCPUs (Intel Xeon).", "r²SCAN DFPT permittivity and Born charges with their ground state (12 atoms, 60 k-points, 120-point k-mesh for the field's response in a reduced basis): 4.3 min on 16 vCPUs (AMD EPYC).", "r²SCAN+rVV10 single point with band energies, 2 runs (12 atoms, 40 k-points): 17 s (bands at 196 k-points) and 37 s (bands at 393 k-points) on 16 vCPUs (Intel Xeon).", "r²SCAN+rVV10 single point with band energies, 5 runs (12 atoms, 40 k-points): from 15 s to 21 s (both of those: bands at 15 k-points) on 4 vCPUs, summing to 87 s.", "Together these used 3.8 vCPU-hours."]}}